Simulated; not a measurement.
{"formula": "C8H9NO6", "space_group": "Pc", "property": "band gap", "method": {"name": "HSE06, without phonons or spin–orbit coupling, but for the values that name the coupling", "program": "dft", "known_error": "In our tests on crystals of molecules or rare-gas atoms, HSE06's gap was 2 to 4.6 eV narrower than our G₀W₀'s and 3.8 narrower than one measured band gap, though 0.3 above one edge of absorption."}, "notes": ["Coordinates of k are in the reciprocal axes of the conventional cell."], "structure": {"cell": {"a": 3.882, "b": 13.105, "c": 8.56, "beta": 102.37}, "sites": [["C", "2a", 0, 0.0522, 0], ["C", "2a", 0.0181, 0.2571, 0.3538], ["C", "2a", 0.0534, 0.1239, 0.867], ["C", "2a", 0.1256, 0.4344, 0.4269], ["C", "2a", 0.1604, 0.2325, 0.9269], ["C", "2a", 0.263, 0.2306, 0.4877], ["C", "2a", 0.3661, 0.4023, 0.5594], ["C", "2a", 0.9469, 0.361, 0.3192], ["H", "2a", 0.0767, 0.4847, 0.9059], ["H", "2a", 0.2881, 0.0935, 0.8298], ["H", "2a", 0.331, 0.1523, 0.5183], ["H", "2a", 0.3479, 0.1296, 0.1333], ["H", "2a", 0.514, 0.4548, 0.6456], ["H", "2a", 0.6261, 0.2814, 0.6851], ["H", "2a", 0.5928, 0.3313, 0.1269], ["H", "2a", 0.7908, 0.0778, 0.6563], ["H", "2a", 0.8858, 0.1979, 0.2759], ["O", "2a", 0.0146, 0.307, 0.8537], ["O", "2a", 0.2098, 0.065, 0.1416], ["O", "2a", 0.4132, 0.2341, 0.0517], ["O", "2a", 0.7197, 0.3915, 0.1907], ["O", "2a", 0.7608, 0.126, 0.7406], ["O", "2a", 0.7824, 0.0165, 0.4769], ["N", "2a", 0.4332, 0.3024, 0.587]], "relaxed_in": "r²SCAN+rVV10", "starting_structure": "a measured one from the Crystallography Open Database"}, "values": {"band_gap_eV": 5.1, "gap_type": "indirect", "valence_top_at": "zone-boundary point k = (0.5, 0, 0)", "conduction_bottom_at": "Γ", "least_direct_gap_eV": 5.21, "least_direct_gap_at": "zone-boundary point k = (0.5, 0, 0)", "band_gap_with_spin_orbit_eV": 5.1}, "ground_state": {"method": "r²SCAN+rVV10", "program": "dft", "energy_above_hull_meV_per_atom": 175, "band_gap_eV": 3.95, "magnetic_order": "none"}, "notes_on_the_results": {"notes": ["Spin–orbit coupling doesn't change the gap in r²SCAN on this structure, and so is taken not to change HSE06's.", "The remaining notes are on the crystal's structure and ground state.", "Its volume ends 6% smaller than in the measured structure from which it began. The calculation leaves out thermal and zero-point expansion."]}, "run_times": {"this_property": ["HSE06 single point with band energies (48 atoms, 20 k-points, bands at 7 k-points): 76 s on 16 vCPUs (Intel Xeon).", "r²SCAN single point (48 atoms, 24 k-points): 38 s on 4 vCPUs (Intel Xeon).", "r²SCAN single point (48 atoms, 96 k-points): 23 s on 16 vCPUs (Intel Xeon).", "r²SCAN single point with band energies, 3 runs (48 atoms, 24 k-points): from 15 s (bands at 20 k-points) to 33 s (bands at 63 k-points) on 16 vCPUs (Intel Xeon), summing to 70 s.", "r²SCAN+SOC single point with band energies (48 atoms, 24 k-points, with a search for the band edges over many further k-points): 2.2 min on 16 vCPUs (Intel Xeon).", "Together these used 82 vCPU-minutes.", "Of these, the runs added for a study of the band edges with spin–orbit coupling (methods run: r²SCAN, r²SCAN+SOC) used 62 vCPU-minutes.", "A calculation may also rest on runs that weren't added for it."]}}